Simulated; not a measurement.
{"formula": "CsAgFeCl6", "space_group": "C2", "property": "magnetic ground state among collinear orders", "method": {"name": "r²SCAN+U+rVV10 (U = 2.5 eV on Fe)", "program": "dft", "known_error": "On oxides and halides with a U in our tests, it told rightly whether a magnet has a net moment or is an antiferromagnet in 158 of 184, missed measured ordered moments by 0.3 μB on average, and gave an order to 10 of 11 that really have none. Its competing phases and elements may have used any of our builds. Put on one zero, their energies agreed within 0.13 meV per atom in nine of ten, but about one magnetic run in fifty ended in another state."}, "notes": ["The moments are spins alone, and a site's is that within a sphere whose radius is about 0.4 of its atom's shortest bond.", "A label such as Cl1 counts that element's sites, in the structure's order."], "caution": "Some of these results are doubtful; see the notes after them.", "values": {"magnetic_order": "antiferromagnetic", "kind_of_order_is_decided_in_this_method": false, "net_moment_μB_per_formula_unit": 0.0, "site_moments_μB": {"Ag": [0.38, -0.38], "Fe": [4.03, -4.03], "Cl1": [0.21, -0.21], "Cl2": [0.14, -0.14], "Cl3": [0.2, -0.2, 0.0]}, "list_of_orders": [{"order": "spins opposed in none of the Ag–Fe pairs at 3.71 Å, none at 3.79 Å and all of the Ag–Ag pairs at 7.65 Å", "energy_meV_per_magnetic_atom": -0.3}, {"order": "spins opposed in none of the Ag–Fe pairs at 3.71 Å, none at 3.79 Å and half of the Ag–Ag pairs at 7.65 Å", "energy_meV_per_magnetic_atom": -0.2}, {"order": "parallel spins", "energy_meV_per_magnetic_atom": 0}, {"order": "the ground state's order (spins opposed in none of the Ag–Fe pairs at 3.71 Å, half at 3.79 Å and none of the Ag–Ag pairs at 7.65 Å)", "energy_meV_per_magnetic_atom": 0.4}, {"order": "spins opposed in all of the Ag–Fe pairs at 3.71 Å, none at 3.79 Å and none of the Ag–Ag pairs at 7.65 Å", "energy_meV_per_magnetic_atom": 5.5}, {"order": "Ag opposed to Fe (spins opposed in all of the Ag–Fe pairs at 3.71 Å, all at 3.79 Å and none of the Ag–Ag pairs at 7.65 Å)", "energy_meV_per_magnetic_atom": 7.7}]}, "structure": {"cell": {"a": 6.796, "b": 10.778, "c": 7.639, "beta": 93.61}, "sites": [["Cs", "2a", 0, 0, 0], ["Ag", "2b", 0, 0.3072, 0.5], ["Fe", "2b", 0, 0.6513, 0.5], ["Cl", "4c", 0.121, 0.4788, 0.6887], ["Cl", "4c", 0.1518, 0.7848, 0.7018], ["Cl", "4c", 0.2012, 0.1473, 0.661]], "relaxed_in": "r²SCAN+U+rVV10 (U = 2.5 eV on Fe)", "starting_structure": "a calculated one from the Alexandria database"}, "ground_state": {"method": "r²SCAN+U+rVV10", "program": "dft", "energy_above_hull_meV_per_atom": 79}, "notes_on_the_results": {"notes": ["By their coarse meshes of k-points, the list's energies can be several meV off.", "The magnetic order is undecided, since the lowest states are too close to rank with confidence. One of them has a net moment of 6.0 μB per formula unit, and the values are for another. Spins are parallel out to 3.71 Å, and opposed in half of the Ag–Fe pairs at 3.79 Å. The spins form (110) layers 2.0 to 3.8 Å apart, two up and two down.", "This is the lowest state found from 17 collinear starts. The list's distances and energies, per Ag or Fe atom, are from rougher runs with fewer k-points, on the structure relaxed from parallel spins. With the two compared states relaxed and with the full k-points, this state lies 0.4 meV per Ag or Fe atom below parallel spins. The order that is lowest in the list ends 0.1 meV per Ag or Fe atom above this one. The gap depends on the order: in r²SCAN+U+rVV10 and on the same k-points, another state, with a net moment of 6.0 μB per formula unit, has a gap that is 0.09 eV narrower. The list leaves out further states, from +0.6 up.", "In its magnetic order, a distortion strains the crystal by up to 0.3% and shifts atoms by up to 0.02 Å, which is averaged out in the structure that is given. Before that averaging, Ag has 6 Cl (4 at 2.45 to 2.49 and 2 at 2.89 to 2.94 Å); Fe has 6 Cl at 2.30 to 2.47 Å.", "The crystal has moments on Ag, which has no U, and in our tests on such compounds the gap in r²SCAN+U+rVV10 was typically a third of HSE06's."]}}